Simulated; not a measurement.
{"formula": "WFeSi", "space_group": "Pnma", "property": "plasma frequency and Fermi velocity", "method": {"name": "r²SCAN", "program": "The DFT code and BoltzTraP2 26.3.1", "known_error": "In our tests on 28 metals, its plasma frequencies missed the measured ones by 13% in the median and were mostly too high, most of all in the magnets Fe and FeSn, at 1.7 and 2.6 times the measured."}, "notes": ["BoltzTraP2 interpolated the bands from 956 irreducible k-points. The sums over the Fermi surface are at 300 K, without spin–orbit coupling. The plasma frequency is Drude's, unscreened. All electrons are taken to have one mean free path λ, which isn't calculated. Correlations that make electrons heavier are left out.", "These are the figures of the magnetic order that is given, and can change much with that order.", "The remaining notes are on the crystal's structure and ground state.", "r²SCAN puts the magnetic metals Cr, Fe and Co too low in energy beside many of their compounds, so one that has been made can seem unstable, most of all where that element is among its competing phases.", "r²SCAN can give a metal moments that are too large, or that the real one lacks, and can choose the wrong order."], "values": {"plasma_frequency_eV": 2.82, "rms_fermi_velocity_1e5_m_per_s": 2.36, "resistivity_times_mean_free_path_1e-16_ohm_m2": 15.9, "lowest_plasma_frequency_eV": 2.14, "highest_plasma_frequency_eV": 3.34, "resistivity_times_mean_free_path_along_best_axis_1e-16_ohm_m2": 11.9, "resistivity_times_mean_free_path_along_worst_axis_1e-16_ohm_m2": 24.6}, "structure": {"cell": {"a": 6.239, "b": 3.398, "c": 7.278}, "sites": [["W", "4c", 0.0315, 0.25, 0.1635], ["Fe", "4c", 0.1389, 0.25, 0.5625], ["Si", "4c", 0.2679, 0.25, 0.8658]], "relaxed_in": "r²SCAN", "starting_structure": "a calculated one from the Open Quantum Materials Database"}, "ground_state": {"method": "r²SCAN", "program": "dft", "energy_above_hull_meV_per_atom": 94, "magnetic_order": "antiferromagnetic"}, "notes_on_the_results": {"notes": ["The plasma frequency is 3.34 eV along b, 2.84 along a and 2.14 along c, with a root mean square of 2.82. On their own k-mesh, these sums have 0.70 states per eV and atom at the Fermi level.", "The resistivity times λ is 11.9 × 10⁻¹⁶ Ω m² along b, 15.6 along a and 24.6 along c, with a harmonic mean of 15.9.", "The remaining notes are on the crystal's structure and ground state.", "The crystal lies 94 meV per atom above another structure of this formula, one from our own calculations in space group Cmcm."]}, "run_times": {"this_property": ["r²SCAN single point with band energies, 6 runs (12 atoms, 600 k-points, spin-polarised): from 27 s (bands at 140 k-points) to 46 s (bands at 478 k-points) on 16 vCPUs (AMD EPYC), summing to 3.5 min.", "BoltzTraP2, band interpolation and Boltzmann transport, 3 runs (12 atoms): from 5 s (16 bands, 140 irreducible k-points) to 10 s (16 bands, 956 irreducible k-points) on 4 vCPUs (AMD EPYC), summing to 20 s.", "Together these used 57 vCPU-minutes."]}}